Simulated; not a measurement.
{"formula": "Tl3Cu2O4", "space_group": "C2/c", "property": "magnetic ground state among collinear orders", "method": {"name": "r²SCAN", "program": "dft", "known_error": "On insulators without a U in our tests, it told rightly whether a magnet has a net moment or is an antiferromagnet in 124 of 135, missed measured ordered moments by 0.4 μB on average, and gave an order to 9 of 22 that really have none. Its competing phases and elements may have used any of our builds. Put on one zero, their energies agreed within 0.13 meV per atom in nine of ten, but about one magnetic run in fifty ended in another state."}, "notes": ["The moments are spins alone, and a site's is that within a sphere whose radius is about 0.4 of its atom's shortest bond.", "A label such as O1 counts that element's sites, in the structure's order.", "The values with spin–orbit coupling rest on a further run, with no atom moved and the spins started along c. All the others leave it out.", "r²SCAN binds monovalent Cu in oxides too weakly against divalent Cu and the metal, by about 0.1 eV for each Cu atom in our test against measurement. So it makes Cu₂O unstable against CuO and Cu, though the real one is stable."], "caution": "Some of these results are doubtful; see the notes after them.", "values": {"magnetic_order": "antiferromagnetic", "kind_of_order_is_decided_in_this_method": true, "net_moment_μB_per_formula_unit": 0.0, "site_moments_μB": {"Cu": [0.49, -0.49, 0.07, -0.07], "O1": [0.05, -0.05], "O2": [0.09, -0.09]}, "with_spin_orbit": {"sizes_of_spin_moments_μB": {"Cu": {"from": 0.07, "to": 0.48}}}, "without_it_on_the_same_k_points": {"sizes_of_spin_moments_μB": {"Cu": {"from": 0.07, "to": 0.49}}}, "list_of_orders": [{"order": "spins opposed in none of the Cu–Cu pairs at 2.84 Å, half at 3.16 Å, half at 4.76 Å and half at 5.99 Å", "energy_meV_per_magnetic_atom": -1.1}, {"order": "spins opposed in none of the Cu–Cu pairs at 2.84 Å, half at 3.16 Å, half at 4.76 Å and none at 5.99 Å", "energy_meV_per_magnetic_atom": -0.7}, {"order": "parallel spins", "energy_meV_per_magnetic_atom": 0}, {"order": "spins opposed in none of the Cu–Cu pairs at 2.84 Å, none at 3.16 Å, none at 4.76 Å and all at 5.99 Å", "energy_meV_per_magnetic_atom": 7.1}, {"order": "spins opposed in all of the Cu–Cu pairs at 2.84 Å, none at 3.16 Å, all at 4.76 Å and none at 5.99 Å", "energy_meV_per_magnetic_atom": 44}]}, "structure": {"cell": {"a": 16.852, "b": 7.158, "c": 5.48, "beta": 108.99}, "sites": [["Tl", "4e", 0, 0.1736, 0.25], ["Tl", "8f", 0.1347, 0.3369, 0.9027], ["Cu", "8f", 0.1881, 0.1086, 0.4629], ["O", "8f", 0.1236, 0.0255, 0.6678], ["O", "8f", 0.2489, 0.276, 0.7205]], "relaxed_in": "r²SCAN", "starting_structure": "a calculated one from the Alexandria database"}, "ground_state": {"method": "r²SCAN", "program": "dft", "energy_above_hull_meV_per_atom": 36}, "notes_on_the_results": {"notes": ["By their coarse meshes of k-points, the list's energies can be several meV off.", "Spins are opposed in all of the Cu–Cu pairs at 4.77 Å and in none at 5.08 Å.", "This is the lowest state found from 13 collinear starts. The list's distances and energies, per magnetic atom, are from rougher runs with fewer k-points, on the structure relaxed from parallel spins. The order that ends lowest has all at 4.76 Å and all at 5.99 Å opposed. With the two compared states relaxed and with the full k-points, this state lies 17.0 meV per magnetic atom below parallel spins. The list leaves out further states, from +19.1 up. The atoms that count as magnetic here are half of the Cu.", "In its magnetic order, a distortion shifts atoms by up to 0.05 Å, which is averaged out in the structure that is given. Before that averaging, half of Cu has 4 O at 1.84 to 1.87 Å and half has 4 O (1 at 1.91 and 3 at 1.92 Å).", "The ground state's band edges weren't searched for again with spin–orbit coupling, so its gap with that may be too wide.", "Without a U, the gap in r²SCAN of a compound with moments on an open d shell can be several times too narrow."]}}